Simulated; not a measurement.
{"series": "Knocking atoms off bare monoclinic WO₃(001), along the normal", "what_changes": "the kicked atoms", "about": "These values are gathered from the members' own records, and the series may have further members that aren't given here. A pair of members is compared in the methods that have both. The methods disagree on it if two put it in opposite orders, each by more than any stated margin, and it's otherwise too close to tell if one is within that margin. Signs are counted likewise. A percentage is null where the mean size is within the margin. Agreement between methods doesn't show that they're right.", "quantities": [{"quantity": "the least kick that takes it off, in eV", "methods_and_checks": ["Molecular dynamics in r²SCAN in VASP, on few k-points, with each threshold found to within 3%. Where surfaces are compared, each has one site, chosen for its few bonds to the host, and beside a foreign atom if any is. It needn't be the easiest site. A group's atoms all get the same velocity, and the threshold for a recoil of just one of them could be quite different. A sample was searched again in other functionals. Three thresholds in r²SCAN were checked against electron-beam damage. A threshold's largest part is the energy to free an atom, which was checked by 24 elements' cohesive energies, without zero-point or spin–orbit terms. In r²SCAN those are a mean of 0.36 eV (6%) off, and the differences between elements 0.51 eV (25%), of which 94% have the right sign. The three thresholds meet the marks that were set beforehand, and those differences miss theirs, of 20%. Neither check has a surface of this sort, so it's unchecked."], "members": [{"member": "O from atom 126, with 1 bond to W", "r²SCAN": 8.08}, {"member": "WO from atom 114, with 5 bonds to O", "note": "WO₃ leaves. Its own record lists doubts.", "r²SCAN": 13.2}]}, {"quantity": "the frozen removal energy, in eV", "methods_and_checks": ["In VASP, on few k-points. The energy to take the kicked atoms far away with every atom frozen, theirs and the slab's, as single points on the r²SCAN structure. The slab and the free atoms are each neutral, and each the lowest that a few starting spins led to. The other methods start from r²SCAN's electronic states, and only rVV10 has long-range dispersion. Nothing relaxes, so it's more than a desorption energy. It can't be measured."], "members": [{"member": "O from atom 126, with 1 bond to W", "r²SCAN": 7.83, "r²SCAN+rVV10": 7.89, "PBEsol": 8.37, "RPBE": 7.54, "HSE06": 7.54}, {"member": "WO from atom 114, with 5 bonds to O", "note": "Its own record lists doubts.", "r²SCAN": 19.54, "r²SCAN+rVV10": 19.85, "PBEsol": 19.76, "RPBE": 17.48, "HSE06": 19.46}], "agreement": {"margin": 0.1, "all methods": {"on_each_member's_sign": {"agree": 2, "disagree": 0}, "on_each_pair's_order": {"agree": 1, "disagree": 0}}, "r²SCAN+rVV10 against r²SCAN": {"on_each_member's_sign": {"agree": 2, "disagree": 0}, "on_each_pair's_order": {"agree": 1, "disagree": 0}, "mean_difference": 0.185, "mean_absolute_difference_as_percent_of_the_mean_size": 1.4, "mean_absolute_difference_in_changes_between_members_as_percent_of_their_mean_size": 2.1}, "PBEsol against r²SCAN": {"on_each_member's_sign": {"agree": 2, "disagree": 0}, "on_each_pair's_order": {"agree": 1, "disagree": 0}, "mean_difference": 0.38, "mean_absolute_difference_as_percent_of_the_mean_size": 2.8, "mean_absolute_difference_in_changes_between_members_as_percent_of_their_mean_size": 2.7}, "RPBE against r²SCAN": {"on_each_member's_sign": {"agree": 2, "disagree": 0}, "on_each_pair's_order": {"agree": 1, "disagree": 0}, "mean_difference": -1.17, "mean_absolute_difference_as_percent_of_the_mean_size": 8.6, "mean_absolute_difference_in_changes_between_members_as_percent_of_their_mean_size": 15.1}, "HSE06 against r²SCAN": {"on_each_member's_sign": {"agree": 2, "disagree": 0}, "on_each_pair's_order": {"agree": 1, "disagree": 0}, "mean_difference": -0.185, "mean_absolute_difference_as_percent_of_the_mean_size": 1.4, "mean_absolute_difference_in_changes_between_members_as_percent_of_their_mean_size": 1.8}}}]}